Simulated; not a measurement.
{"formula": "Sc3FePd2", "space_group": "P4/mmm", "property": "magnetocrystalline anisotropy and orbital moments", "method": {"name": "r²SCAN with spin–orbit coupling, in the projected form, by second variation, summed by tetrahedra", "program": "dft", "known_error": "On 20 ferromagnetic metals in our tests, given their measured structures and orders, it had the measured easy direction for 16 and the anisotropy constant within a factor of two for 10, but another order can reverse its sign. r²SCAN has no unique form for spins that can tilt. On 60 random magnets with small cells, in the DFT code but with smearing, older PAW data and coarser k-meshes, the spin–orbit part in its multicollinear form, which we trust less, differed from the projected form's by a median of 21%, and had the other sign for 6. In the projected form, second variation came within 10% of self-consistent runs for 56 of the 58 of those that had both."}, "notes": ["The anisotropy is for 0 K, and includes the dipolar energy. We haven't tested the orbital moments against measurements.", "An element's sites are numbered as they come in the structure.", "The remaining notes are on the crystal's structure and ground state.", "r²SCAN puts the magnetic metals Cr, Fe and Co too low in energy beside many of their compounds, so one that has been made can seem unstable, most of all where that element is among its competing phases.", "r²SCAN can give a metal moments that are too large, or that the real one lacks, and can choose the wrong order."], "structure": {"cell": {"a": 3.264, "c": 9.772}, "sites": [["Sc", "1a", 0, 0, 0], ["Sc", "2g", 0, 0, 0.3414], ["Fe", "1d", 0.5, 0.5, 0.5], ["Pd", "2h", 0.5, 0.5, 0.1639]], "relaxed_in": "r²SCAN", "starting_structure": "a calculated one from the Alexandria database"}, "values": {"anisotropy_constant_MJ_per_m3": -0.21, "anisotropy_energy_meV_per_magnetic_atom": -0.13, "easy_plane_at_right_angles_to": "c", "direction_is_clear_of_the_k_point_error": true, "spin_magnetisation_T": 0.14, "orbital_moments_μB": {"spins along c": {"Sc2": -0.002, "Fe": 0.054, "Pd": 0.0}, "spins along a": {"Sc2": -0.003, "Fe": 0.058, "Pd": 0.005}}}, "ground_state": {"method": "r²SCAN", "program": "dft", "energy_above_hull_meV_per_atom": 68, "magnetic_order": "ferromagnetic"}, "notes_on_the_results": {"notes": ["Spin–orbit coupling is added to the collinear state by second variation. In r²SCAN the spin moments within atomic spheres are Sc2 −0.31, Fe 2.28, Pd 0.04 μB. The magnetic atoms are taken to be those of Fe.", "The spins lie in the plane at right angles to c. Along c they cost 0.134 meV per magnetic atom more, so K = −0.206 MJ/m³, to within about 0.028 from the k-points and how they are summed.", "In meV per magnetic atom, the energy along a less that along c is made of −0.109 from spin–orbit coupling in second variation with smearing, −0.007 from removing the smearing and −0.018 from the dipolar fields between the atoms (without a sample's shape). Half the change in each element's spin–orbit energy is Sc +0.017, Fe −0.069, Pd −0.051. That splits what two elements cause together equally between them, and would add up to the first part if second order were exact.", "Orbital moments are means over a site's atoms, projected on orthogonalised (Löwdin) atomic orbitals, in second variation, and positive where parallel to the atom's spin.", "The anisotropy field 2|K|/M would be 3.80 T, but no field, magnetic hardness or energy product is given as a value where μ₀M is under 0.2 T.", "The dipolar part is summed over the spin density of the run without spin–orbit coupling. It leaves out each atom's field on itself, taking an atom to be all the points that lie nearest to it. With touching spheres as the atoms, it would be −0.016 meV per magnetic atom, in place of −0.018.", "In its projected form, r²SCAN sees the spin density only along the direction that is being tested, so a tilt of the spins away from that direction has no exchange field.", "The finest k-mesh has 3,456 points. The directions' energies are summed on it by tetrahedra, which have no smearing but converge more slowly with the k-mesh. The density, the spin and orbital moments and the elements' shares have a Gaussian smearing of 0.1 eV. The PAW data and the cutoff, of 561 eV, are the defaults of the DFT code."]}, "run_times": {"this_property": ["r²SCAN single point (6 atoms, 432 k-points, spin-polarised): 21 s on 4 vCPUs (Intel Xeon).", "NumPy and SciPy, dipolar sum over the spin density: 3 s on 4 vCPUs (Intel Xeon).", "r²SCAN single point with force-theorem magnetic anisotropy, continued from the converged state (6 atoms, 432 k-points, 3,456-point k-mesh for the non-self-consistent bands, spin-polarised): 2.4 min on 4 vCPUs (Intel Xeon).", "Together these used 11 vCPU-minutes."]}}